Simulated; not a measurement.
{"series": "dissociative adsorption, as the crystal changes (reaction: Si₂H₆(g) → SiH₃* + SiH₃*; face: (001)-2×1; cover of the other sites: H; strain: that of growth on Si; at the two atoms of one dimer (bare Si and bare Ge))", "what_changes": "the crystal", "about": "These values are gathered from the members' own records, and the series may have further members that aren't given here. A pair of members is compared in the methods that have both. The methods disagree on it if two put it in opposite orders, each by more than any stated margin, and it's otherwise too close to tell if one is within that margin. Signs are counted likewise. A percentage is null where the mean size is within the margin. Agreement between methods doesn't show that they're right.", "quantities": [{"quantity": "the barrier from the lowest earlier minimum on the surface to the saddle, in eV", "methods_and_checks": [{"for": ["Si", "Si₀.₅Ge₀.₅"], "about": "Plane-wave PAW DFT on slabs in the DFT code, with no zero-point terms. A learned potential proposed the structures, r²SCAN+rVV10 converged them, and any other method is a single point on those. This sort of step missed our check against measurements. Against 3 measured activation energies of hydrides' and HCl's sticking on Si(001) and Ge(001), with zero-point terms added and the lowest of our mechanisms for each, r²SCAN+rVV10 was off by 0.33 eV on average (98% of their mean size), and too low in each. On the same structures the error was 0.26 eV (77%) in HSE06-D3(BJ), 0.21 eV (62%) in rev-vdW-DF2, 0.19 eV (57%) in RPBE. An apparent activation energy of sticking is only a rough measure of the saddle's energy from the gas. RPBE has no dispersion term, so can put a state that dispersion binds, as it does a large adsorbed molecule, far too high. The methods' agreement is therefore also counted without it. A value “on a cluster” is a hybrid's on the slab, corrected to the named method on a cluster that is cut from it, and so isn't independent of that hybrid's."}, {"for": ["Si₀.₇₅Ge₀.₂₅"], "about": "Plane-wave PAW DFT on slabs in the DFT code, with no zero-point terms. A learned potential proposed the structures, r²SCAN+rVV10 converged them, and any other method is a single point on those. This sort of step missed our check against measurements. Against 3 measured activation energies of hydrides' and HCl's sticking on Si(001) and Ge(001), with zero-point terms added and the lowest of our mechanisms for each, r²SCAN+rVV10 was off by 0.33 eV on average (98% of their mean size), and too low in each. On the same structures the error was 0.26 eV (77%) in HSE06-D3(BJ), 0.21 eV (62%) in rev-vdW-DF2, 0.19 eV (57%) in RPBE. An apparent activation energy of sticking is only a rough measure of the saddle's energy from the gas. RPBE has no dispersion term, so can put a state that dispersion binds, as it does a large adsorbed molecule, far too high. The methods' agreement is therefore also counted without it."}], "members": [{"member": "Si", "r²SCAN+rVV10": 0.66, "CCSD(T) on a cluster": 0.71, "HSE06-D3(BJ)": 0.57, "rev-vdW-DF2": 0.7, "RPBE": 0.82, "ωB97M-V": 0.66}, {"member": "Si₀.₅Ge₀.₅", "r²SCAN+rVV10": 0.7, "HSE06-D3(BJ)": 0.79, "rev-vdW-DF2": 0.8, "RPBE": 0.59, "ωB97M-V on a cluster": 1.02}, {"member": "Si₀.₇₅Ge₀.₂₅", "r²SCAN+rVV10": 0.7, "HSE06-D3(BJ)": 0.72, "rev-vdW-DF2": 0.73, "RPBE": 0.74, "ωB97M-V": 0.87}], "agreement": {"margin": 0.03, "all methods but CCSD(T) on a cluster and RPBE and ωB97M-V on a cluster": {"on_each_member's_sign": {"agree": 3, "disagree": 0}, "on_each_pair's_order": {"agree": 1, "disagree": 0, "too_close_to_tell": 2}}, "all methods": {"on_each_member's_sign": {"agree": 3, "disagree": 0}, "on_each_pair's_order": {"agree": 0, "disagree": 3}}, "HSE06-D3(BJ) against r²SCAN+rVV10": {"on_each_member's_sign": {"agree": 3, "disagree": 0}, "on_each_pair's_order": {"agree": 2, "disagree": 0, "too_close_to_tell": 1}, "mean_difference": 0.00667, "mean_absolute_difference_as_percent_of_the_mean_size": 9.7, "mean_absolute_difference_in_changes_between_members_as_percent_of_their_mean_size": null}, "rev-vdW-DF2 against r²SCAN+rVV10": {"on_each_member's_sign": {"agree": 3, "disagree": 0}, "on_each_pair's_order": {"agree": 1, "disagree": 0, "too_close_to_tell": 2}, "mean_difference": 0.0567, "mean_absolute_difference_as_percent_of_the_mean_size": 8.3, "mean_absolute_difference_in_changes_between_members_as_percent_of_their_mean_size": null}, "ωB97M-V against r²SCAN+rVV10": {"on_each_member's_sign": {"agree": 2, "disagree": 0}, "on_each_pair's_order": {"agree": 1, "disagree": 0}, "mean_difference": 0.085, "mean_absolute_difference_as_percent_of_the_mean_size": 12.5, "mean_absolute_difference_in_changes_between_members_as_percent_of_their_mean_size": 425.0}, "RPBE against r²SCAN+rVV10": {"on_each_member's_sign": {"agree": 3, "disagree": 0}, "on_each_pair's_order": {"agree": 0, "disagree": 2, "too_close_to_tell": 1}, "mean_difference": 0.03, "mean_absolute_difference_as_percent_of_the_mean_size": 15.0, "mean_absolute_difference_in_changes_between_members_as_percent_of_their_mean_size": null}}}, {"quantity": "the largest rise on the whole way from the reactants to the products, any desorption included, in eV", "methods_and_checks": [{"for": ["Si", "Si₀.₅Ge₀.₅"], "about": "Plane-wave PAW DFT on slabs in the DFT code, with no zero-point terms. A learned potential proposed the structures, r²SCAN+rVV10 converged them, and any other method is a single point on those. This sort of step missed our check against measurements. Against 3 measured activation energies of hydrides' and HCl's sticking on Si(001) and Ge(001), with zero-point terms added and the lowest of our mechanisms for each, r²SCAN+rVV10 was off by 0.33 eV on average (98% of their mean size), and too low in each. On the same structures the error was 0.26 eV (77%) in HSE06-D3(BJ), 0.21 eV (62%) in rev-vdW-DF2, 0.19 eV (57%) in RPBE. An apparent activation energy of sticking is only a rough measure of the saddle's energy from the gas. RPBE has no dispersion term, so can put a state that dispersion binds, as it does a large adsorbed molecule, far too high. The methods' agreement is therefore also counted without it. A value “on a cluster” is a hybrid's on the slab, corrected to the named method on a cluster that is cut from it, and so isn't independent of that hybrid's."}, {"for": ["Si₀.₇₅Ge₀.₂₅"], "about": "Plane-wave PAW DFT on slabs in the DFT code, with no zero-point terms. A learned potential proposed the structures, r²SCAN+rVV10 converged them, and any other method is a single point on those. This sort of step missed our check against measurements. Against 3 measured activation energies of hydrides' and HCl's sticking on Si(001) and Ge(001), with zero-point terms added and the lowest of our mechanisms for each, r²SCAN+rVV10 was off by 0.33 eV on average (98% of their mean size), and too low in each. On the same structures the error was 0.26 eV (77%) in HSE06-D3(BJ), 0.21 eV (62%) in rev-vdW-DF2, 0.19 eV (57%) in RPBE. An apparent activation energy of sticking is only a rough measure of the saddle's energy from the gas. RPBE has no dispersion term, so can put a state that dispersion binds, as it does a large adsorbed molecule, far too high. The methods' agreement is therefore also counted without it."}], "members": [{"member": "Si", "r²SCAN+rVV10": 0.66, "CCSD(T) on a cluster": 0.71, "HSE06-D3(BJ)": 0.57, "rev-vdW-DF2": 0.7, "RPBE": 1.07, "ωB97M-V": 0.66}, {"member": "Si₀.₅Ge₀.₅", "r²SCAN+rVV10": 0.7, "HSE06-D3(BJ)": 0.79, "rev-vdW-DF2": 0.8, "RPBE": 0.86, "ωB97M-V on a cluster": 1.02}, {"member": "Si₀.₇₅Ge₀.₂₅", "r²SCAN+rVV10": 0.7, "HSE06-D3(BJ)": 0.72, "rev-vdW-DF2": 0.73, "RPBE": 0.89, "ωB97M-V": 0.87}], "agreement": {"margin": 0.03, "all methods but CCSD(T) on a cluster and RPBE and ωB97M-V on a cluster": {"on_each_member's_sign": {"agree": 3, "disagree": 0}, "on_each_pair's_order": {"agree": 1, "disagree": 0, "too_close_to_tell": 2}}, "all methods": {"on_each_member's_sign": {"agree": 3, "disagree": 0}, "on_each_pair's_order": {"agree": 0, "disagree": 2, "too_close_to_tell": 1}}, "HSE06-D3(BJ) against r²SCAN+rVV10": {"on_each_member's_sign": {"agree": 3, "disagree": 0}, "on_each_pair's_order": {"agree": 2, "disagree": 0, "too_close_to_tell": 1}, "mean_difference": 0.00667, "mean_absolute_difference_as_percent_of_the_mean_size": 9.7, "mean_absolute_difference_in_changes_between_members_as_percent_of_their_mean_size": null}, "rev-vdW-DF2 against r²SCAN+rVV10": {"on_each_member's_sign": {"agree": 3, "disagree": 0}, "on_each_pair's_order": {"agree": 1, "disagree": 0, "too_close_to_tell": 2}, "mean_difference": 0.0567, "mean_absolute_difference_as_percent_of_the_mean_size": 8.3, "mean_absolute_difference_in_changes_between_members_as_percent_of_their_mean_size": null}, "ωB97M-V against r²SCAN+rVV10": {"on_each_member's_sign": {"agree": 2, "disagree": 0}, "on_each_pair's_order": {"agree": 1, "disagree": 0}, "mean_difference": 0.085, "mean_absolute_difference_as_percent_of_the_mean_size": 12.5, "mean_absolute_difference_in_changes_between_members_as_percent_of_their_mean_size": 425.0}, "RPBE against r²SCAN+rVV10": {"on_each_member's_sign": {"agree": 3, "disagree": 0}, "on_each_pair's_order": {"agree": 0, "disagree": 2, "too_close_to_tell": 1}, "mean_difference": 0.253, "mean_absolute_difference_as_percent_of_the_mean_size": 36.9, "mean_absolute_difference_in_changes_between_members_as_percent_of_their_mean_size": null}}}, {"quantity": "the saddle's energy from the gas, in eV", "methods_and_checks": [{"for": ["Si", "Si₀.₅Ge₀.₅"], "about": "Plane-wave PAW DFT on slabs in the DFT code, with no zero-point terms. A learned potential proposed the structures, r²SCAN+rVV10 converged them, and any other method is a single point on those. This sort of step missed our check against measurements. Against 3 measured activation energies of hydrides' and HCl's sticking on Si(001) and Ge(001), with zero-point terms added and the lowest of our mechanisms for each, r²SCAN+rVV10 was off by 0.33 eV on average (98% of their mean size), and too low in each. On the same structures the error was 0.26 eV (77%) in HSE06-D3(BJ), 0.21 eV (62%) in rev-vdW-DF2, 0.19 eV (57%) in RPBE. An apparent activation energy of sticking is only a rough measure of the saddle's energy from the gas. RPBE has no dispersion term, so can put a state that dispersion binds, as it does a large adsorbed molecule, far too high. The methods' agreement is therefore also counted without it. A value “on a cluster” is a hybrid's on the slab, corrected to the named method on a cluster that is cut from it, and so isn't independent of that hybrid's."}, {"for": ["Si₀.₇₅Ge₀.₂₅"], "about": "Plane-wave PAW DFT on slabs in the DFT code, with no zero-point terms. A learned potential proposed the structures, r²SCAN+rVV10 converged them, and any other method is a single point on those. This sort of step missed our check against measurements. Against 3 measured activation energies of hydrides' and HCl's sticking on Si(001) and Ge(001), with zero-point terms added and the lowest of our mechanisms for each, r²SCAN+rVV10 was off by 0.33 eV on average (98% of their mean size), and too low in each. On the same structures the error was 0.26 eV (77%) in HSE06-D3(BJ), 0.21 eV (62%) in rev-vdW-DF2, 0.19 eV (57%) in RPBE. An apparent activation energy of sticking is only a rough measure of the saddle's energy from the gas. RPBE has no dispersion term, so can put a state that dispersion binds, as it does a large adsorbed molecule, far too high. The methods' agreement is therefore also counted without it."}], "members": [{"member": "Si", "r²SCAN+rVV10": 0.14, "CCSD(T) on a cluster": 0.14, "HSE06-D3(BJ)": -0.13, "rev-vdW-DF2": 0.18, "RPBE": 1.07, "ωB97M-V": 0.02}, {"member": "Si₀.₅Ge₀.₅", "r²SCAN+rVV10": 0.15, "HSE06-D3(BJ)": 0.04, "rev-vdW-DF2": 0.29, "RPBE": 0.86, "ωB97M-V on a cluster": 0.34}, {"member": "Si₀.₇₅Ge₀.₂₅", "r²SCAN+rVV10": 0.21, "HSE06-D3(BJ)": 0.07, "rev-vdW-DF2": 0.3, "RPBE": 0.89, "ωB97M-V": 0.26}], "agreement": {"margin": 0.03, "all methods but CCSD(T) on a cluster and RPBE and ωB97M-V on a cluster": {"on_each_member's_sign": {"agree": 2, "disagree": 1}, "on_each_pair's_order": {"agree": 1, "disagree": 0, "too_close_to_tell": 2}}, "all methods": {"on_each_member's_sign": {"agree": 2, "disagree": 1}, "on_each_pair's_order": {"agree": 0, "disagree": 2, "too_close_to_tell": 1}}, "HSE06-D3(BJ) against r²SCAN+rVV10": {"on_each_member's_sign": {"agree": 2, "disagree": 1}, "on_each_pair's_order": {"agree": 1, "disagree": 0, "too_close_to_tell": 2}, "mean_difference": -0.173, "mean_absolute_difference_as_percent_of_the_mean_size": 104.0, "mean_absolute_difference_in_changes_between_members_as_percent_of_their_mean_size": 228.6}, "rev-vdW-DF2 against r²SCAN+rVV10": {"on_each_member's_sign": {"agree": 3, "disagree": 0}, "on_each_pair's_order": {"agree": 1, "disagree": 0, "too_close_to_tell": 2}, "mean_difference": 0.09, "mean_absolute_difference_as_percent_of_the_mean_size": 54.0, "mean_absolute_difference_in_changes_between_members_as_percent_of_their_mean_size": 142.9}, "ωB97M-V against r²SCAN+rVV10": {"on_each_member's_sign": {"agree": 1, "disagree": 0, "too_close_to_tell": 1}, "on_each_pair's_order": {"agree": 1, "disagree": 0}, "mean_difference": -0.035, "mean_absolute_difference_as_percent_of_the_mean_size": 48.6, "mean_absolute_difference_in_changes_between_members_as_percent_of_their_mean_size": 242.9}, "RPBE against r²SCAN+rVV10": {"on_each_member's_sign": {"agree": 3, "disagree": 0}, "on_each_pair's_order": {"agree": 0, "disagree": 1, "too_close_to_tell": 2}, "mean_difference": 0.773, "mean_absolute_difference_as_percent_of_the_mean_size": 464.0, "mean_absolute_difference_in_changes_between_members_as_percent_of_their_mean_size": 357.1}}}, {"quantity": "the adsorption energy, in eV", "methods_and_checks": [{"for": ["Si", "Si₀.₅Ge₀.₅"], "about": "Plane-wave PAW DFT on slabs in the DFT code, with no zero-point terms. A learned potential proposed the structures, r²SCAN+rVV10 converged them, and any other method is a single point on those. This sort of step missed our check against measurements. Against 3 measured activation energies of hydrides' and HCl's sticking on Si(001) and Ge(001), with zero-point terms added and the lowest of our mechanisms for each, r²SCAN+rVV10 was off by 0.33 eV on average (98% of their mean size), and too low in each. On the same structures the error was 0.26 eV (77%) in HSE06-D3(BJ), 0.21 eV (62%) in rev-vdW-DF2, 0.19 eV (57%) in RPBE. An apparent activation energy of sticking is only a rough measure of the saddle's energy from the gas. RPBE has no dispersion term, so can put a state that dispersion binds, as it does a large adsorbed molecule, far too high. The methods' agreement is therefore also counted without it. A value “on a cluster” is a hybrid's on the slab, corrected to the named method on a cluster that is cut from it, and so isn't independent of that hybrid's."}, {"for": ["Si₀.₇₅Ge₀.₂₅"], "about": "Plane-wave PAW DFT on slabs in the DFT code, with no zero-point terms. A learned potential proposed the structures, r²SCAN+rVV10 converged them, and any other method is a single point on those. This sort of step missed our check against measurements. Against 3 measured activation energies of hydrides' and HCl's sticking on Si(001) and Ge(001), with zero-point terms added and the lowest of our mechanisms for each, r²SCAN+rVV10 was off by 0.33 eV on average (98% of their mean size), and too low in each. On the same structures the error was 0.26 eV (77%) in HSE06-D3(BJ), 0.21 eV (62%) in rev-vdW-DF2, 0.19 eV (57%) in RPBE. An apparent activation energy of sticking is only a rough measure of the saddle's energy from the gas. RPBE has no dispersion term, so can put a state that dispersion binds, as it does a large adsorbed molecule, far too high. The methods' agreement is therefore also counted without it."}], "members": [{"member": "Si", "r²SCAN+rVV10": -0.52, "CCSD(T) on a cluster": -0.57, "HSE06-D3(BJ)": -0.7, "rev-vdW-DF2": -0.51, "RPBE": 0.25, "ωB97M-V": -0.64}, {"member": "Si₀.₅Ge₀.₅", "r²SCAN+rVV10": -0.55, "HSE06-D3(BJ)": -0.75, "rev-vdW-DF2": -0.51, "RPBE": 0.27, "ωB97M-V on a cluster": -0.68}, {"member": "Si₀.₇₅Ge₀.₂₅", "r²SCAN+rVV10": -0.49, "HSE06-D3(BJ)": -0.66, "rev-vdW-DF2": -0.43, "RPBE": 0.15, "ωB97M-V": -0.61}], "agreement": {"margin": 0.03, "all methods but CCSD(T) on a cluster and RPBE and ωB97M-V on a cluster": {"on_each_member's_sign": {"agree": 3, "disagree": 0}, "on_each_pair's_order": {"agree": 1, "disagree": 0, "too_close_to_tell": 2}}, "all methods": {"on_each_member's_sign": {"agree": 0, "disagree": 3}, "on_each_pair's_order": {"agree": 0, "disagree": 2, "too_close_to_tell": 1}}, "HSE06-D3(BJ) against r²SCAN+rVV10": {"on_each_member's_sign": {"agree": 3, "disagree": 0}, "on_each_pair's_order": {"agree": 1, "disagree": 0, "too_close_to_tell": 2}, "mean_difference": -0.183, "mean_absolute_difference_as_percent_of_the_mean_size": 35.3, "mean_absolute_difference_in_changes_between_members_as_percent_of_their_mean_size": 50.0}, "rev-vdW-DF2 against r²SCAN+rVV10": {"on_each_member's_sign": {"agree": 3, "disagree": 0}, "on_each_pair's_order": {"agree": 1, "disagree": 0, "too_close_to_tell": 2}, "mean_difference": 0.0367, "mean_absolute_difference_as_percent_of_the_mean_size": 7.1, "mean_absolute_difference_in_changes_between_members_as_percent_of_their_mean_size": 83.3}, "ωB97M-V against r²SCAN+rVV10": {"on_each_member's_sign": {"agree": 2, "disagree": 0}, "on_each_pair's_order": {"agree": 0, "disagree": 0, "too_close_to_tell": 1}, "mean_difference": -0.12, "mean_absolute_difference_as_percent_of_the_mean_size": 23.8, "mean_absolute_difference_in_changes_between_members_as_percent_of_their_mean_size": 0.0}, "RPBE against r²SCAN+rVV10": {"on_each_member's_sign": {"agree": 0, "disagree": 3}, "on_each_pair's_order": {"agree": 0, "disagree": 1, "too_close_to_tell": 2}, "mean_difference": 0.743, "mean_absolute_difference_as_percent_of_the_mean_size": 142.9, "mean_absolute_difference_in_changes_between_members_as_percent_of_their_mean_size": 300.0}}}, {"quantity": "the reaction energy, in eV", "methods_and_checks": [{"for": ["Si", "Si₀.₅Ge₀.₅"], "about": "Plane-wave PAW DFT on slabs in the DFT code, with no zero-point terms. A learned potential proposed the structures, r²SCAN+rVV10 converged them, and any other method is a single point on those. This sort of step missed our check against measurements. Against 3 measured activation energies of hydrides' and HCl's sticking on Si(001) and Ge(001), with zero-point terms added and the lowest of our mechanisms for each, r²SCAN+rVV10 was off by 0.33 eV on average (98% of their mean size), and too low in each. On the same structures the error was 0.26 eV (77%) in HSE06-D3(BJ), 0.21 eV (62%) in rev-vdW-DF2, 0.19 eV (57%) in RPBE. An apparent activation energy of sticking is only a rough measure of the saddle's energy from the gas. RPBE has no dispersion term, so can put a state that dispersion binds, as it does a large adsorbed molecule, far too high. The methods' agreement is therefore also counted without it. A value “on a cluster” is a hybrid's on the slab, corrected to the named method on a cluster that is cut from it, and so isn't independent of that hybrid's."}, {"for": ["Si₀.₇₅Ge₀.₂₅"], "about": "Plane-wave PAW DFT on slabs in the DFT code, with no zero-point terms. A learned potential proposed the structures, r²SCAN+rVV10 converged them, and any other method is a single point on those. This sort of step missed our check against measurements. Against 3 measured activation energies of hydrides' and HCl's sticking on Si(001) and Ge(001), with zero-point terms added and the lowest of our mechanisms for each, r²SCAN+rVV10 was off by 0.33 eV on average (98% of their mean size), and too low in each. On the same structures the error was 0.26 eV (77%) in HSE06-D3(BJ), 0.21 eV (62%) in rev-vdW-DF2, 0.19 eV (57%) in RPBE. An apparent activation energy of sticking is only a rough measure of the saddle's energy from the gas. RPBE has no dispersion term, so can put a state that dispersion binds, as it does a large adsorbed molecule, far too high. The methods' agreement is therefore also counted without it."}], "members": [{"member": "Si", "r²SCAN+rVV10": -2.41, "CCSD(T) on a cluster": -2.55, "HSE06-D3(BJ)": -2.6, "rev-vdW-DF2": -2.16, "RPBE": -1.54, "ωB97M-V": -2.55}, {"member": "Si₀.₅Ge₀.₅", "r²SCAN+rVV10": -2.37, "HSE06-D3(BJ)": -2.57, "rev-vdW-DF2": -2.05, "RPBE": -1.44, "ωB97M-V on a cluster": -2.5}, {"member": "Si₀.₇₅Ge₀.₂₅", "r²SCAN+rVV10": -2.39, "HSE06-D3(BJ)": -2.59, "rev-vdW-DF2": -2.12, "RPBE": -1.51, "ωB97M-V": -2.54}], "agreement": {"margin": 0.03, "all methods but CCSD(T) on a cluster and RPBE and ωB97M-V on a cluster": {"on_each_member's_sign": {"agree": 3, "disagree": 0}, "on_each_pair's_order": {"agree": 0, "disagree": 0, "too_close_to_tell": 3}}, "all methods": {"on_each_member's_sign": {"agree": 3, "disagree": 0}, "on_each_pair's_order": {"agree": 0, "disagree": 0, "too_close_to_tell": 3}}, "HSE06-D3(BJ) against r²SCAN+rVV10": {"on_each_member's_sign": {"agree": 3, "disagree": 0}, "on_each_pair's_order": {"agree": 0, "disagree": 0, "too_close_to_tell": 3}, "mean_difference": -0.197, "mean_absolute_difference_as_percent_of_the_mean_size": 8.2, "mean_absolute_difference_in_changes_between_members_as_percent_of_their_mean_size": null}, "rev-vdW-DF2 against r²SCAN+rVV10": {"on_each_member's_sign": {"agree": 3, "disagree": 0}, "on_each_pair's_order": {"agree": 1, "disagree": 0, "too_close_to_tell": 2}, "mean_difference": 0.28, "mean_absolute_difference_as_percent_of_the_mean_size": 11.7, "mean_absolute_difference_in_changes_between_members_as_percent_of_their_mean_size": null}, "ωB97M-V against r²SCAN+rVV10": {"on_each_member's_sign": {"agree": 2, "disagree": 0}, "on_each_pair's_order": {"agree": 0, "disagree": 0, "too_close_to_tell": 1}, "mean_difference": -0.145, "mean_absolute_difference_as_percent_of_the_mean_size": 6.0, "mean_absolute_difference_in_changes_between_members_as_percent_of_their_mean_size": null}, "RPBE against r²SCAN+rVV10": {"on_each_member's_sign": {"agree": 3, "disagree": 0}, "on_each_pair's_order": {"agree": 1, "disagree": 0, "too_close_to_tell": 2}, "mean_difference": 0.893, "mean_absolute_difference_as_percent_of_the_mean_size": 37.4, "mean_absolute_difference_in_changes_between_members_as_percent_of_their_mean_size": null}}}]}